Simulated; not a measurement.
{"formula": "C9H10O4", "space_group": "P1", "property": "orbital make-up of the electronic states", "method": {"name": "r²SCAN+rVV10, with Löwdin's projections of the states", "program": "our DFT code", "known_error": "In our tests on 61 crystals, our DFT code and VASP agreed within 0.05 eV on a centre and 1 point on a share nine times in ten, but another choice of orbitals often changes a share by 10 to 60% of itself, and typically moves a centre by 0.1 eV, or by 0.3 for an early metal's d and 0.7 for a metal's p."}, "notes": ["Our DFT code projects the states on free atoms' orbitals, made orthogonal by Löwdin's method, and our own script averages over energy, so counts and shares are approximate.", "A shell's centre is the mean energy of the middle 80% of its filled states, over all its element's atoms, and its marks are the means around their 10% and 90% points. Its count includes its share of the bonds, so a formally empty shell has one too.", "Energies are from the valence-band top, and states are counted down to −12 eV. A shell may have gaps between its marks, so its centre is a mean and needn't be a level. Weight in a distant band can pull a mark far out, and the centre too.", "The shares of the highest filled and the lowest empty state are means over any states that are degenerate with them. Those within 0.3 eV can differ, since a flatter band nearby can outweigh that state.", "The rest of the states lies in shells that aren't named, such as most elements' outer s, or in no orbital, as between the atoms.", "The remaining notes are on the crystal's structure and ground state.", "In a crystal of molecules, the gap in r²SCAN+rVV10 was typically 35 to 45% narrower than by G₀W₀ in our tests."], "caution": "Some of these results are doubtful; see the notes after them.", "values": {"filled_shells": {"C 2p": {"electrons_per_atom": 2.7, "centre_eV": -5.22, "lower_mark_eV": -9.6, "upper_mark_eV": -1.2}, "H 1s": {"electrons_per_atom": 0.6, "centre_eV": -6.02, "lower_mark_eV": -10.3, "upper_mark_eV": -2.7}, "O 2p": {"electrons_per_atom": 4.6, "centre_eV": -4.48, "lower_mark_eV": -9.0, "upper_mark_eV": -1.5}}, "shares_within_0.3_eV_of_the_valence_band_top_percent": {"C 2p": 68, "O 2p": 31, "the rest": 1}, "shares_within_0.3_eV_of_the_conduction_band_bottom_percent": {"C 2p": 72, "O 2p": 23, "H 1s": 1, "the rest": 4}, "shares_of_the_highest_filled_state_percent": {"C 2p": 68, "O 2p": 31, "the rest": 1}, "shares_of_the_lowest_empty_state_percent": {"C 2p": 72, "O 2p": 23, "H 1s": 1, "the rest": 4}}, "structure": {"cell": {"a": 4.242, "b": 5.537, "c": 8.645, "alpha": 80.73, "beta": 79.02, "gamma": 84.37}, "sites": [["C", "1a", 0, 0, 0], ["C", "1a", 0.0336, 0.2021, 0.222], ["C", "1a", 0.1836, 0.7964, 0.0626], ["C", "1a", 0.2179, -0.0003, 0.2849], ["C", "1a", 0.2884, 0.7953, 0.2044], ["C", "1a", 0.3471, 0.0117, 0.4285], ["C", "1a", 0.6198, 0.7966, 0.6275], ["C", "1a", 0.7821, 0.547, 0.6664], ["C", "1a", 0.9226, 0.2027, 0.0817], ["H", "1a", 0.2402, 0.641, -0.0022], ["H", "1a", 0.4293, 0.6374, 0.2532], ["H", "1a", 0.4348, 0.8451, 0.7259], ["H", "1a", 0.4767, 0.3076, 0.6497], ["H", "1a", 0.7965, 0.9349, 0.5981], ["H", "1a", 0.7666, 0.1363, 0.8273], ["H", "1a", 0.7746, 0.358, 0.0346], ["H", "1a", 0.9395, 0.4918, 0.5605], ["H", "1a", 0.9313, 0.5573, 0.7547], ["H", "1a", 0.9771, 0.3589, 0.2854], ["O", "1a", 0.3443, 0.1998, 0.487], ["O", "1a", 0.472, 0.7947, 0.4907], ["O", "1a", 0.5579, 0.3647, 0.7353], ["O", "1a", 0.9058, 0.9895, 0.8623]], "relaxed_in": "r²SCAN+rVV10", "starting_structure": "a measured one from the Crystallography Open Database"}, "ground_state": {"method": "r²SCAN+rVV10", "program": "our DFT code", "energy_above_hull_meV_per_atom": 188, "magnetic_order": "none"}, "notes_on_the_results": {"notes": ["What a shell has below the lowest energy that is counted, as in the 2s bands of N, O and F, is left out, so its count can be short. That limit may run through a band here, so the marks and centres of H 1s may depend on it.", "The remaining notes are on the crystal's structure and ground state.", "Its volume ends 7% smaller than in the measured structure from which it began. The calculation leaves out thermal and zero-point expansion."]}, "run_times": {"this_property": ["Our DFT code, r²SCAN+rVV10 single point with density of states (23 atoms, 90 k-points, 910-point k-mesh for the density of states): 54 s on 16 vCPUs (AMD EPYC)."]}}